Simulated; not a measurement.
{"material": "HfGe on BP(110)", "family": "metallic compounds on III–V and II–VI semiconductors", "design": {"semiconductor": "BP", "face": "(110)", "contact": "HfGe"}, "name": "HfGe on BP(110)", "semiconductor": "BP", "semiconductor_face": "(110)", "contact": "HfGe", "contact_structure": "FeB type", "contact_space_group": "Pnma", "spin": "none, so any magnetic order is left out", "terminating_element": null, "segregated_element": null, "method": "Periodic cells of alternating semiconductor and contact, each with two interfaces and its own orientation of the contact, which takes the strain. The learned potential PET-MAD chose each cell's endings and arrangement. Our DFT code then relaxed all but the semiconductor's middle in r²SCAN (PAW, 480 eV). A barrier joins r²SCAN's Fermi level to the bulk's HSE06 band edges through the electrostatic potential in that middle, with spin–orbit coupling in the valence edge. It and the interface energy are means of the cell's two interfaces. The interface energy is against the bulk semiconductor and the strained contact, whose strain energy is the learned potential's, at the chemical potentials given, which are in the middle of any range that is left free, and against the pure element for any added atoms. That with no reservoir has each cell at the potentials that favour it least, of those that the two crystals allow. A relaxation has settled once its forces are under 0.12 eV/Å and the next step promises under 0.03 eV, or once they are under 0.35 eV/Å and two steps have gained under 0.03 eV.", "check_against_measurements": {"summary": "This method failed its comparison with measurements on such contacts. Against 47 published barriers of cleanly laid contacts on III–V crystals, nearly all pure metals and two on an antimony-covered face, it was 0.30 eV off (root mean square), and 0.19 eV too low on average. The difference between two contacts on one crystal was 0.22 eV off, which is worse than the 0.17 eV of predicting none, though the difference between two semiconductors under one metal did beat that. These compounds, the ordered alloys and interface energies are unchecked. So these values are this method's, and aren't known to be a real contact's.", "properties": {}}, "notes": ["every interface is clean and at 0 K; the search lets the outer 3 to 4 Å of each crystal mix, which for a reactive metal can take up most or all of the contact, as that may be only 11 Å thick", "the search is short and can miss the lowest arrangement, and the barriers have no image lowering or band bending", "the k-mesh is shifted to leave out the zone's centre, so states at a band's very edge aren't sampled; a negative barrier means that the Fermi level lies in the band, and its size is rough", "VASP supplied the band edges' small steps from the k-mesh to the true extrema, and the spin–orbit shift"], "caution": "Some of these results are doubtful; see the notes after them.", "electron_barrier_eV": 1.3, "hole_barrier_eV": 0.64, "hse06_band_gap_eV": 1.95, "interface_energy_J_per_m2": 1.21, "interface_energy_with_no_reservoir_J_per_m2": 2.09, "values_are": "means over the cells", "cells_without_a_result": 0, "barrier_standard_error_eV": 0.08, "barrier_standard_error_is": "from the 0.14 eV by which such a contact's cells usually scatter", "chemical_potentials_against_the_elements_eV": {"B": -0.48, "P": -0.48, "Hf": -0.69, "Ge": -0.69}, "cells": [{"contact_face": "(110)", "contact_strains_percent": [4.1, -1.7], "area_angstrom2": 43.6, "formula": "B37Ge12Hf16P42", "electron_barrier_eV": 1.32, "hole_barrier_eV": 0.63, "interface_energy_J_per_m2": 1.06, "rough_electron_barriers_at_the_semiconductors_upper_and_lower_faces_from_the_field_in_its_middle_eV": [1.21, 1.42], "k_mesh": [6, 4, 1], "largest_force_eV_per_angstrom": 0.121, "relaxation_settled": true, "thickest_mixed_layer_angstrom": 0.6, "contact_atoms": 28, "contact_atoms_over_3.6_angstrom_from_the_semiconductors": 15, "structure_from_the_learned_potential": {"lattice_angstrom": [[3.205, 4.532, 0.0], [-6.409, 4.532, 0.0], [-3.09, 2.015, 34.161]], "species": ["Ge", "Ge", "Hf", "Hf", "Hf", "Hf", "P", "Ge", "P", "P", "P", "B", "P", "P", "B", "B", "P", "B", "P", "B", "B", "P", "B", "P", "B", "P", "B", "P", "B", "P", "B", "P", "B", "P", "B", "P", "B", "P", "B", "P", "B", "P", "B", "P", "B", "P", "B", "P", "B", "P", "B", "P", "B", "P", "B", "P", "B", "P", "B", "P", "B", "P", "B", "P", "B", "P", "B", "P", "B", "P", "B", "P", "B", "P", "P", "B", "B", "P", "B", "P", "B", "P", "P", "B", "P", "Hf", "Hf", "P", "Ge", "Hf", "Hf", "Ge", "Ge", "Hf", "Hf", "Ge", "Ge", "Hf", "Hf", "Ge", "Ge", "Hf", "Hf", "Ge", "Ge", "Hf", "Hf"], "cartesian_positions_angstrom": [[-3.282, 6.604, -13.726], [-2.082, 2.686, -13.37], [-0.955, 5.299, -12.903], [0.476, 2.138, -12.645], [-3.312, 8.157, -11.473], [-3.389, 4.04, -11.332], [0.5, 4.137, -11.006], [-1.372, 1.5, -10.722], [-1.713, 6.283, -10.668], [-4.881, 5.777, -10.455], [0.032, 3.401, -8.824], [-1.59, 2.332, -8.803], [-3.221, 7.911, -8.801], [-3.204, 3.418, -8.792], [-1.597, 6.809, -8.767], [1.585, 2.226, -8.753], [-1.581, 1.153, -7.238], [0.019, 4.566, -7.242], [-1.598, 5.653, -7.218], [-0.013, -0.007, -7.21], [-3.201, 4.541, -7.199], [-4.818, 5.638, -7.183], [-1.598, 6.796, -5.616], [-3.202, 3.4, -5.607], [1.6, 2.26, -5.603], [-3.21, 7.925, -5.608], [-1.598, 2.271, -5.617], [0.009, 3.406, -5.627], [-3.205, 4.532, -4.006], [-1.602, 5.665, -4.006], [0.0, 0.0, -4.006], [-4.807, 5.665, -4.006], [0.0, 4.532, -4.006], [-1.602, 1.133, -4.006], [-1.602, 6.798, -2.403], [-3.205, 3.399, -2.403], [1.602, 2.266, -2.403], [-3.205, 7.931, -2.403], [-1.602, 2.266, -2.403], [0.0, 3.399, -2.403], [-3.205, 4.532, -0.801], [-1.602, 5.665, -0.801], [0.0, 0.0, -0.801], [-4.807, 5.665, -0.801], [0.0, 4.532, -0.801], [-1.602, 1.133, -0.801], [-1.602, 6.798, 0.801], [-3.205, 3.399, 0.801], [1.602, 2.266, 0.801], [-3.205, 7.931, 0.801], [-1.602, 2.266, 0.801], [0.0, 3.399, 0.801], [-3.205, 4.532, 2.403], [-1.602, 5.665, 2.403], [0.0, 0.0, 2.403], [-4.807, 5.665, 2.403], [0.0, 4.532, 2.403], [-1.602, 1.133, 2.403], [-1.602, 6.798, 4.006], [-3.205, 3.399, 4.006], [1.602, 2.266, 4.006], [-3.205, 7.931, 4.006], [-1.602, 2.266, 4.006], [0.0, 3.399, 4.006], [-3.207, 4.528, 5.628], [-1.603, 5.663, 5.606], [-0.01, -0.002, 5.599], [-4.813, 5.655, 5.608], [0.004, 4.534, 5.609], [-1.604, 1.147, 5.625], [-1.621, 6.81, 7.195], [-3.222, 7.92, 7.189], [-4.806, 6.775, 7.212], [0.018, 3.38, 7.235], [-3.217, 3.391, 7.25], [-1.606, 2.279, 7.252], [0.043, 4.679, 8.624], [-1.593, 5.627, 8.752], [3.169, 4.521, 8.755], [-4.865, 5.648, 8.828], [-3.252, 4.519, 8.879], [-1.569, 1.191, 8.92], [-3.421, 7.982, 10.35], [1.511, 2.256, 10.391], [-3.237, 3.464, 10.612], [-2.26, 5.859, 11.179], [-0.936, 2.581, 11.28], [0.058, 4.962, 11.873], [-5.122, 5.753, 12.185], [2.272, 4.053, 12.711], [-3.863, 3.559, 13.182], [-2.821, 6.422, 13.713], [-1.708, 2.176, 13.899], [-0.79, 4.778, 14.354], [0.815, 1.848, 14.867], [1.712, 4.442, 15.339], [-3.569, 4.775, 15.64], [-2.499, 7.631, 16.107], [-2.4, 2.497, 16.539], [-1.333, 5.363, 16.997], [-0.195, 1.16, 17.308], [0.68, 3.732, 17.762], [-4.089, 5.372, 18.284], [-3.188, 7.968, 18.715], [-2.072, 3.736, 18.918], [-1.008, 6.551, 19.465], [-1.044, 1.407, 19.858]]}, "structure_relaxed_in_r2scan": {"lattice_angstrom": [[3.205, 4.532, 0.0], [-6.409, 4.532, 0.0], [-3.048, 1.964, 34.162]], "species": ["Ge", "Ge", "Hf", "Hf", "Hf", "Hf", "P", "Ge", "P", "P", "P", "B", "P", "P", "B", "B", "P", "B", "P", "B", "B", "P", "B", "P", "B", "P", "B", "P", "B", "P", "B", "P", "B", "P", "B", "P", "B", "P", "B", "P", "B", "P", "B", "P", "B", "P", "B", "P", "B", "P", "B", "P", "B", "P", "B", "P", "B", "P", "B", "P", "B", "P", "B", "P", "B", "P", "B", "P", "B", "P", "B", "P", "B", "P", "P", "B", "B", "P", "B", "P", "B", "P", "P", "B", "P", "Hf", "Hf", "P", "Ge", "Hf", "Hf", "Ge", "Ge", "Hf", "Hf", "Ge", "Ge", "Hf", "Hf", "Ge", "Ge", "Hf", "Hf", "Ge", "Ge", "Hf", "Hf"], "cartesian_positions_angstrom": [[-3.256, 6.624, -13.677], [-2.067, 2.654, -13.413], [-0.921, 5.326, -12.847], [0.505, 2.169, -12.635], [-3.271, 8.258, -11.471], [-3.323, 4.043, -11.325], [0.476, 4.093, -10.951], [-1.512, 1.55, -10.733], [-1.724, 6.354, -10.663], [-4.816, 5.779, -10.457], [0.027, 3.379, -8.788], [-1.609, 2.327, -8.786], [-3.221, 7.918, -8.801], [-3.215, 3.429, -8.785], [-1.607, 6.806, -8.744], [1.588, 2.222, -8.752], [-1.586, 1.146, -7.223], [0.015, 4.562, -7.223], [-1.604, 5.647, -7.202], [-0.018, -0.005, -7.204], [-3.21, 4.542, -7.188], [-4.82, 5.639, -7.175], [-1.602, 6.795, -5.609], [-3.206, 3.4, -5.605], [1.597, 2.261, -5.599], [-3.211, 7.925, -5.608], [-1.603, 2.272, -5.614], [0.007, 3.4, -5.617], [-3.205, 4.532, -4.006], [-1.602, 5.665, -4.006], [0.0, 0.0, -4.006], [-4.807, 5.665, -4.006], [0.0, 4.532, -4.006], [-1.602, 1.133, -4.006], [-1.602, 6.798, -2.403], [-3.205, 3.399, -2.403], [1.602, 2.266, -2.403], [-3.205, 7.931, -2.403], [-1.602, 2.266, -2.403], [0.0, 3.399, -2.403], [-3.205, 4.532, -0.801], [-1.602, 5.665, -0.801], [0.0, 0.0, -0.801], [-4.807, 5.665, -0.801], [0.0, 4.532, -0.801], [-1.602, 1.133, -0.801], [-1.602, 6.798, 0.801], [-3.205, 3.399, 0.801], [1.602, 2.266, 0.801], [-3.205, 7.931, 0.801], [-1.602, 2.266, 0.801], [0.0, 3.399, 0.801], [-3.205, 4.532, 2.403], [-1.602, 5.665, 2.403], [0.0, 0.0, 2.403], [-4.807, 5.665, 2.403], [0.0, 4.532, 2.403], [-1.602, 1.133, 2.403], [-1.602, 6.798, 4.006], [-3.205, 3.399, 4.006], [1.602, 2.266, 4.006], [-3.205, 7.931, 4.006], [-1.602, 2.266, 4.006], [0.0, 3.399, 4.006], [-3.209, 4.531, 5.625], [-1.605, 5.664, 5.605], [-0.01, -0.0, 5.596], [-4.812, 5.657, 5.601], [-0.001, 4.539, 5.607], [-1.608, 1.144, 5.618], [-1.618, 6.813, 7.182], [-3.222, 7.924, 7.181], [-4.809, 6.778, 7.194], [0.014, 3.374, 7.216], [-3.222, 3.399, 7.249], [-1.616, 2.285, 7.225], [0.042, 4.667, 8.623], [-1.592, 5.645, 8.753], [3.171, 4.536, 8.732], [-4.866, 5.659, 8.799], [-3.256, 4.531, 8.884], [-1.572, 1.188, 8.879], [-3.439, 8.027, 10.342], [1.478, 2.316, 10.336], [-3.263, 3.496, 10.636], [-2.199, 5.955, 11.182], [-0.974, 2.528, 11.249], [0.058, 4.925, 11.788], [-5.07, 5.823, 12.186], [2.27, 4.136, 12.72], [-3.793, 3.636, 13.183], [-2.817, 6.497, 13.704], [-1.671, 2.181, 13.88], [-0.77, 4.827, 14.34], [0.865, 1.886, 14.869], [1.745, 4.5, 15.363], [-3.494, 4.785, 15.645], [-2.464, 7.656, 16.125], [-2.329, 2.504, 16.532], [-1.291, 5.372, 17.03], [-0.118, 1.155, 17.301], [0.75, 3.739, 17.807], [-4.012, 5.348, 18.294], [-3.131, 7.965, 18.745], [-2.007, 3.689, 18.936], [-0.979, 6.546, 19.528], [-0.968, 1.394, 19.859]]}}, {"contact_face": "(100)", "contact_strains_percent": [4.1, 0.4], "area_angstrom2": 43.6, "formula": "B35Ge12Hf16P39", "electron_barrier_eV": 1.38, "hole_barrier_eV": 0.57, "interface_energy_J_per_m2": 1.13, "rough_electron_barriers_at_the_semiconductors_upper_and_lower_faces_from_the_field_in_its_middle_eV": [1.44, 1.31], "k_mesh": [6, 4, 1], "largest_force_eV_per_angstrom": 0.113, "relaxation_settled": true, "thickest_mixed_layer_angstrom": 0.0, "contact_atoms": 28, "contact_atoms_over_3.6_angstrom_from_the_semiconductors": 17, "structure_from_the_learned_potential": {"lattice_angstrom": [[3.205, 4.532, 0.0], [-6.409, 4.532, 0.0], [-2.283, 0.504, 32.789]], "species": ["Ge", "Ge", "Ge", "Ge", "Hf", "Hf", "Hf", "Hf", "P", "B", "B", "P", "P", "P", "P", "P", "B", "B", "B", "B", "P", "B", "P", "B", "P", "B", "P", "B", "P", "B", "P", "B", "P", "B", "P", "B", "P", "B", "P", "B", "P", "B", "P", "B", "P", "B", "P", "B", "P", "B", "P", "B", "P", "B", "P", "B", "P", "B", "P", "B", "P", "B", "P", "B", "P", "B", "P", "P", "B", "P", "B", "B", "P", "B", "P", "B", "P", "B", "P", "P", "P", "P", "Hf", "Hf", "Hf", "Hf", "Ge", "Ge", "Ge", "Ge", "Hf", "Hf", "Hf", "Hf", "Ge", "Ge", "Ge", "Ge", "Hf", "Hf", "Hf", "Hf"], "cartesian_positions_angstrom": [[-4.006, 3.282, -12.567], [-0.634, 1.093, -12.569], [-0.361, 5.328, -11.997], [-3.479, 7.338, -11.882], [-1.661, 3.088, -11.041], [-4.93, 5.108, -10.797], [1.428, 4.45, -10.334], [-1.823, 6.353, -9.874], [-3.183, 3.594, -8.987], [-1.685, 2.114, -8.878], [-4.689, 6.763, -8.876], [-0.049, 3.19, -8.787], [-3.186, 8.175, -8.79], [-1.594, 5.651, -7.282], [1.548, 5.644, -7.219], [-4.753, 5.727, -7.212], [-0.032, 4.469, -7.213], [-3.195, 4.534, -7.209], [0.032, 0.079, -7.141], [-1.595, 6.791, -5.638], [-3.212, 3.398, -5.62], [1.624, 2.29, -5.592], [-3.185, 7.95, -5.595], [-1.624, 2.265, -5.607], [-0.005, 3.379, -5.6], [-3.205, 4.532, -4.006], [-1.602, 5.665, -4.006], [0.0, 0.0, -4.006], [-4.807, 5.665, -4.006], [0.0, 4.532, -4.006], [-1.602, 1.133, -4.006], [-1.602, 6.798, -2.403], [-3.205, 3.399, -2.403], [1.602, 2.266, -2.403], [-3.205, 7.931, -2.403], [-1.602, 2.266, -2.403], [0.0, 3.399, -2.403], [-3.205, 4.532, -0.801], [-1.602, 5.665, -0.801], [0.0, 0.0, -0.801], [-4.807, 5.665, -0.801], [0.0, 4.532, -0.801], [-1.602, 1.133, -0.801], [-1.602, 6.798, 0.801], [-3.205, 3.399, 0.801], [1.602, 2.266, 0.801], [-3.205, 7.931, 0.801], [-1.602, 2.266, 0.801], [0.0, 3.399, 0.801], [-3.205, 4.532, 2.403], [-1.602, 5.665, 2.403], [0.0, 0.0, 2.403], [-4.807, 5.665, 2.403], [0.0, 4.532, 2.403], [-1.602, 1.133, 2.403], [-1.602, 6.798, 4.006], [-3.205, 3.399, 4.006], [1.602, 2.266, 4.006], [-3.205, 7.931, 4.006], [-1.602, 2.266, 4.006], [0.0, 3.399, 4.006], [-3.2, 4.54, 5.625], [-1.595, 5.674, 5.622], [-0.002, -0.002, 5.598], [-4.811, 5.665, 5.615], [-0.012, 4.522, 5.615], [-1.615, 1.125, 5.606], [-3.198, 7.901, 7.172], [-1.641, 2.262, 7.206], [-0.025, 3.365, 7.211], [1.59, 2.277, 7.214], [-1.57, 6.812, 7.227], [-3.199, 3.427, 7.255], [0.003, 0.019, 8.673], [1.56, 5.591, 8.749], [-3.184, 4.637, 8.81], [-4.817, 5.711, 8.844], [-0.069, 4.432, 8.835], [-1.557, 5.74, 8.885], [-3.195, 8.252, 10.42], [-0.221, 3.206, 10.483], [-3.182, 4.364, 10.763], [1.383, 5.139, 11.271], [-1.529, 6.782, 11.434], [-4.907, 6.162, 11.562], [-1.584, 3.637, 12.588], [-3.068, 8.396, 13.126], [0.087, 6.02, 13.444], [0.815, 3.36, 13.896], [-2.685, 5.769, 13.928], [-4.102, 3.583, 14.86], [-0.767, 1.279, 14.807], [-0.802, 4.727, 15.854], [-4.01, 7.02, 15.932], [-2.469, 2.354, 16.723], [-5.702, 4.622, 16.761], [-3.072, 4.914, 17.409], [0.085, 2.65, 17.396], [-1.542, 7.06, 18.306], [1.624, 4.763, 18.294], [-1.511, 3.748, 19.316], [-4.826, 5.918, 19.273]]}, "structure_relaxed_in_r2scan": {"lattice_angstrom": [[3.205, 4.532, 0.0], [-6.409, 4.532, 0.0], [-2.1, 0.595, 32.77]], "species": ["Ge", "Ge", "Ge", "Ge", "Hf", "Hf", "Hf", "Hf", "P", "B", "B", "P", "P", "P", "P", "P", "B", "B", "B", "B", "P", "B", "P", "B", "P", "B", "P", "B", "P", "B", "P", "B", "P", "B", "P", "B", "P", "B", "P", "B", "P", "B", "P", "B", "P", "B", "P", "B", "P", "B", "P", "B", "P", "B", "P", "B", "P", "B", "P", "B", "P", "B", "P", "B", "P", "B", "P", "P", "B", "P", "B", "B", "P", "B", "P", "B", "P", "B", "P", "P", "P", "P", "Hf", "Hf", "Hf", "Hf", "Ge", "Ge", "Ge", "Ge", "Hf", "Hf", "Hf", "Hf", "Ge", "Ge", "Ge", "Ge", "Hf", "Hf", "Hf", "Hf"], "cartesian_positions_angstrom": [[-3.969, 3.225, -12.493], [-0.632, 0.978, -12.556], [-0.308, 5.28, -12.025], [-3.419, 7.278, -11.952], [-1.61, 2.99, -11.022], [-4.926, 5.099, -10.801], [1.469, 4.289, -10.37], [-1.722, 6.389, -9.876], [-3.164, 3.598, -8.964], [-1.705, 2.107, -8.858], [-4.719, 6.775, -8.886], [-0.083, 3.215, -8.743], [-3.172, 8.14, -8.764], [-1.596, 5.657, -7.281], [1.542, 5.633, -7.201], [-4.768, 5.718, -7.217], [-0.046, 4.468, -7.186], [-3.198, 4.541, -7.209], [0.021, 0.079, -7.137], [-1.601, 6.792, -5.636], [-3.218, 3.398, -5.614], [1.618, 2.287, -5.601], [-3.189, 7.953, -5.591], [-1.629, 2.261, -5.606], [-0.012, 3.377, -5.587], [-3.205, 4.532, -4.006], [-1.602, 5.665, -4.006], [0.0, 0.0, -4.006], [-4.807, 5.665, -4.006], [0.0, 4.532, -4.006], [-1.602, 1.133, -4.006], [-1.602, 6.798, -2.403], [-3.205, 3.399, -2.403], [1.602, 2.266, -2.403], [-3.205, 7.931, -2.403], [-1.602, 2.266, -2.403], [0.0, 3.399, -2.403], [-3.205, 4.532, -0.801], [-1.602, 5.665, -0.801], [0.0, 0.0, -0.801], [-4.807, 5.665, -0.801], [0.0, 4.532, -0.801], [-1.602, 1.133, -0.801], [-1.602, 6.798, 0.801], [-3.205, 3.399, 0.801], [1.602, 2.266, 0.801], [-3.205, 7.931, 0.801], [-1.602, 2.266, 0.801], [0.0, 3.399, 0.801], [-3.205, 4.532, 2.403], [-1.602, 5.665, 2.403], [0.0, 0.0, 2.403], [-4.807, 5.665, 2.403], [0.0, 4.532, 2.403], [-1.602, 1.133, 2.403], [-1.602, 6.798, 4.006], [-3.205, 3.399, 4.006], [1.602, 2.266, 4.006], [-3.205, 7.931, 4.006], [-1.602, 2.266, 4.006], [0.0, 3.399, 4.006], [-3.203, 4.535, 5.625], [-1.599, 5.674, 5.617], [-0.001, -0.003, 5.608], [-4.806, 5.664, 5.61], [-0.014, 4.524, 5.605], [-1.616, 1.118, 5.586], [-3.205, 7.917, 7.203], [-1.636, 2.263, 7.158], [-0.022, 3.36, 7.182], [1.59, 2.276, 7.202], [-1.576, 6.816, 7.22], [-3.199, 3.418, 7.246], [-0.008, 0.037, 8.751], [1.544, 5.637, 8.716], [-3.177, 4.617, 8.812], [-4.801, 5.711, 8.822], [-0.079, 4.436, 8.795], [-1.567, 5.715, 8.854], [-3.19, 8.116, 10.463], [-0.182, 3.236, 10.44], [-3.172, 4.295, 10.775], [1.493, 5.193, 11.158], [-1.425, 6.685, 11.414], [-4.824, 6.23, 11.464], [-1.432, 3.694, 12.589], [-2.853, 8.428, 13.092], [0.287, 6.034, 13.425], [1.034, 3.424, 13.829], [-2.499, 5.773, 13.925], [-3.9, 3.562, 14.888], [-0.536, 1.31, 14.798], [-0.598, 4.714, 15.843], [-3.834, 7.024, 15.94], [-2.265, 2.341, 16.746], [-5.497, 4.619, 16.789], [-2.879, 4.918, 17.361], [0.276, 2.652, 17.364], [-1.33, 7.05, 18.305], [1.835, 4.751, 18.292], [-1.33, 3.75, 19.283], [-4.615, 5.922, 19.241]]}}, {"contact_face": "(100)", "contact_strains_percent": [-1.9, -5.4], "area_angstrom2": 58.1, "formula": "B48Ge18Hf23P53", "electron_barrier_eV": 1.22, "hole_barrier_eV": 0.73, "interface_energy_J_per_m2": 1.44, "rough_electron_barriers_at_the_semiconductors_upper_and_lower_faces_from_the_field_in_its_middle_eV": [1.34, 1.1], "k_mesh": [4, 4, 1], "largest_force_eV_per_angstrom": 0.047, "relaxation_settled": true, "thickest_mixed_layer_angstrom": 0.2, "contact_atoms": 41, "contact_atoms_over_3.6_angstrom_from_the_semiconductors": 23, "structure_from_the_learned_potential": {"lattice_angstrom": [[6.409, 0.0, 0.0], [0.0, 9.064, 0.0], [1.976, 4.062, 33.601]], "species": ["Ge", "Ge", "Ge", "Ge", "Ge", "Ge", "Hf", "Hf", "Hf", "P", "Hf", "Hf", "P", "B", "B", "B", "B", "P", "P", "P", "P", "B", "P", "P", "B", "P", "B", "B", "P", "B", "B", "B", "P", "B", "P", "P", "B", "P", "B", "P", "B", "P", "B", "P", "B", "P", "B", "P", "B", "P", "B", "P", "B", "P", "B", "P", "B", "P", "B", "P", "B", "P", "B", "P", "B", "P", "B", "P", "B", "P", "B", "P", "B", "P", "B", "P", "B", "P", "B", "P", "B", "P", "B", "P", "B", "P", "B", "P", "B", "P", "B", "P", "B", "P", "B", "P", "B", "P", "B", "P", "B", "B", "P", "B", "P", "B", "P", "P", "P", "P", "P", "P", "Hf", "Hf", "Hf", "Hf", "Hf", "Hf", "Ge", "Ge", "Ge", "Ge", "Ge", "Ge", "Hf", "Hf", "Hf", "Hf", "Hf", "Hf", "Ge", "Ge", "Ge", "Ge", "Ge", "Ge", "Hf", "Hf", "Hf", "Hf", "Hf", "Hf"], "cartesian_positions_angstrom": [[0.796, 7.346, -14.577], [5.036, 1.384, -14.537], [3.003, 4.209, -14.507], [0.507, 4.848, -13.872], [2.741, 1.767, -13.693], [4.768, 7.978, -13.635], [0.41, 0.624, -12.7], [3.23, 6.008, -12.545], [4.96, 3.344, -12.484], [2.503, 8.326, -12.153], [0.113, 6.733, -12.016], [1.618, 3.399, -11.961], [4.827, 1.185, -10.606], [3.291, 4.436, -10.491], [3.173, 0.076, -10.465], [6.383, 4.45, -10.459], [6.398, 9.032, -10.435], [4.81, 5.63, -10.411], [1.572, 1.188, -10.379], [1.667, 5.573, -10.36], [3.224, 7.943, -8.872], [4.826, 2.242, -8.865], [6.412, 7.918, -8.86], [3.232, 3.383, -8.839], [4.804, 6.795, -8.797], [6.386, 3.421, -8.804], [1.576, 2.316, -8.789], [1.633, 6.794, -8.783], [4.816, 1.123, -7.246], [3.209, 0.0, -7.238], [0.009, -0.008, -7.23], [3.215, 4.532, -7.22], [1.604, 1.138, -7.215], [6.402, 4.548, -7.199], [4.804, 5.678, -7.196], [1.611, 5.666, -7.191], [4.805, 6.807, -5.601], [3.21, 3.392, -5.618], [4.811, 2.257, -5.624], [3.205, 7.94, -5.618], [1.607, 6.802, -5.6], [-0.0, 3.396, -5.61], [1.604, 2.264, -5.608], [0.003, 7.933, -5.617], [0.0, 0.0, -4.006], [4.807, 5.665, -4.006], [0.0, 4.532, -4.006], [4.807, 1.133, -4.006], [3.205, 0.0, -4.006], [1.602, 5.665, -4.006], [3.205, 4.532, -4.006], [1.602, 1.133, -4.006], [1.602, 2.266, -2.403], [0.0, 7.931, -2.403], [1.602, 6.798, -2.403], [0.0, 3.399, -2.403], [4.807, 2.266, -2.403], [3.205, 7.931, -2.403], [4.807, 6.798, -2.403], [3.205, 3.399, -2.403], [3.205, 4.532, -0.801], [1.602, 1.133, -0.801], [3.205, 9.064, -0.801], [1.602, 5.665, -0.801], [6.409, 4.532, -0.801], [4.807, 1.133, -0.801], [6.409, 9.064, -0.801], [4.807, 5.665, -0.801], [4.807, 6.798, 0.801], [3.205, 3.399, 0.801], [4.807, 2.266, 0.801], [3.205, 7.931, 0.801], [1.602, 6.798, 0.801], [0.0, 3.399, 0.801], [1.602, 2.266, 0.801], [0.0, 7.931, 0.801], [0.0, 0.0, 2.403], [4.807, 5.665, 2.403], [0.0, 4.532, 2.403], [4.807, 1.133, 2.403], [3.205, 0.0, 2.403], [1.602, 5.665, 2.403], [3.205, 4.532, 2.403], [1.602, 1.133, 2.403], [1.602, 2.266, 4.006], [0.0, 7.931, 4.006], [1.602, 6.798, 4.006], [0.0, 3.399, 4.006], [4.807, 2.266, 4.006], [3.205, 7.931, 4.006], [4.807, 6.798, 4.006], [3.205, 3.399, 4.006], [3.189, 4.518, 5.613], [1.588, 1.074, 5.561], [3.226, -0.0, 5.624], [1.628, 5.692, 5.587], [0.025, 4.582, 5.57], [4.805, 1.138, 5.653], [-0.038, -0.029, 5.649], [4.793, 5.642, 5.62], [1.664, 6.881, 7.128], [1.552, 2.22, 7.088], [0.027, 3.448, 7.126], [4.827, 2.346, 7.217], [3.136, 3.358, 7.209], [4.742, 6.711, 7.252], [3.262, 8.03, 7.299], [6.379, 7.852, 7.29], [1.57, 0.998, 8.597], [1.764, 5.924, 8.766], [4.164, 5.529, 8.958], [5.398, 2.137, 9.151], [1.396, 3.509, 9.39], [3.664, 0.501, 9.787], [5.983, 6.96, 9.787], [0.44, 0.772, 10.852], [4.768, 3.841, 10.877], [2.754, 6.706, 10.962], [2.739, 2.366, 11.683], [0.63, 5.278, 11.727], [4.912, 8.345, 11.849], [2.47, 8.957, 12.458], [0.329, 2.869, 12.519], [4.68, 5.902, 12.621], [2.604, 4.459, 13.471], [4.69, 1.467, 13.463], [0.5, 7.482, 13.466], [5.831, 4.451, 14.512], [1.535, 1.453, 14.478], [3.646, 7.516, 14.505], [3.554, 2.883, 15.462], [5.709, 8.936, 15.398], [1.441, 5.911, 15.424], [3.825, 5.326, 16.156], [5.972, 2.308, 16.174], [1.682, 8.375, 16.18], [1.556, 3.788, 17.091], [3.754, 0.706, 17.075], [5.848, 6.774, 17.026], [4.828, 3.764, 18.156], [0.54, 0.774, 18.166], [2.709, 6.783, 18.139]]}, "structure_relaxed_in_r2scan": {"lattice_angstrom": [[6.409, 0.0, 0.0], [0.0, 9.064, 0.0], [1.984, 4.075, 33.654]], "species": ["Ge", "Ge", "Ge", "Ge", "Ge", "Ge", "Hf", "Hf", "Hf", "P", "Hf", "Hf", "P", "B", "B", "B", "B", "P", "P", "P", "P", "B", "P", "P", "B", "P", "B", "B", "P", "B", "B", "B", "P", "B", "P", "P", "B", "P", "B", "P", "B", "P", "B", "P", "B", "P", "B", "P", "B", "P", "B", "P", "B", "P", "B", "P", "B", "P", "B", "P", "B", "P", "B", "P", "B", "P", "B", "P", "B", "P", "B", "P", "B", "P", "B", "P", "B", "P", "B", "P", "B", "P", "B", "P", "B", "P", "B", "P", "B", "P", "B", "P", "B", "P", "B", "P", "B", "P", "B", "P", "B", "B", "P", "B", "P", "B", "P", "P", "P", "P", "P", "P", "Hf", "Hf", "Hf", "Hf", "Hf", "Hf", "Ge", "Ge", "Ge", "Ge", "Ge", "Ge", "Hf", "Hf", "Hf", "Hf", "Hf", "Hf", "Ge", "Ge", "Ge", "Ge", "Ge", "Ge", "Hf", "Hf", "Hf", "Hf", "Hf", "Hf"], "cartesian_positions_angstrom": [[0.783, 7.353, -14.619], [5.004, 1.328, -14.57], [2.965, 4.195, -14.573], [0.528, 4.863, -13.939], [2.729, 1.755, -13.742], [4.743, 7.985, -13.707], [0.393, 0.659, -12.662], [3.239, 5.996, -12.612], [4.992, 3.372, -12.524], [2.512, 8.341, -12.16], [0.119, 6.777, -12.074], [1.626, 3.431, -11.997], [4.816, 1.19, -10.578], [3.286, 4.436, -10.5], [3.17, 0.071, -10.462], [6.377, 4.448, -10.485], [6.396, 9.02, -10.432], [4.81, 5.664, -10.432], [1.575, 1.192, -10.362], [1.644, 5.606, -10.382], [3.218, 7.941, -8.872], [4.82, 2.249, -8.864], [6.412, 7.913, -8.852], [3.23, 3.394, -8.837], [4.804, 6.79, -8.806], [6.386, 3.424, -8.814], [1.579, 2.321, -8.783], [1.625, 6.786, -8.786], [4.814, 1.125, -7.245], [3.206, -0.001, -7.241], [0.005, -0.011, -7.23], [3.216, 4.528, -7.219], [1.6, 1.139, -7.214], [6.4, 4.543, -7.207], [4.804, 5.676, -7.2], [1.61, 5.66, -7.195], [4.805, 6.804, -5.604], [3.208, 3.394, -5.616], [4.809, 2.257, -5.623], [3.205, 7.938, -5.618], [1.606, 6.799, -5.602], [-0.001, 3.398, -5.612], [1.603, 2.262, -5.607], [0.002, 7.933, -5.614], [0.0, 0.0, -4.006], [4.807, 5.665, -4.006], [0.0, 4.532, -4.006], [4.807, 1.133, -4.006], [3.205, 0.0, -4.006], [1.602, 5.665, -4.006], [3.205, 4.532, -4.006], [1.602, 1.133, -4.006], [1.602, 2.266, -2.403], [0.0, 7.931, -2.403], [1.602, 6.798, -2.403], [0.0, 3.399, -2.403], [4.807, 2.266, -2.403], [3.205, 7.931, -2.403], [4.807, 6.798, -2.403], [3.205, 3.399, -2.403], [3.205, 4.532, -0.801], [1.602, 1.133, -0.801], [3.205, 9.064, -0.801], [1.602, 5.665, -0.801], [6.409, 4.532, -0.801], [4.807, 1.133, -0.801], [6.409, 9.064, -0.801], [4.807, 5.665, -0.801], [4.807, 6.798, 0.801], [3.205, 3.399, 0.801], [4.807, 2.266, 0.801], [3.205, 7.931, 0.801], [1.602, 6.798, 0.801], [0.0, 3.399, 0.801], [1.602, 2.266, 0.801], [0.0, 7.931, 0.801], [0.0, 0.0, 2.403], [4.807, 5.665, 2.403], [0.0, 4.532, 2.403], [4.807, 1.133, 2.403], [3.205, 0.0, 2.403], [1.602, 5.665, 2.403], [3.205, 4.532, 2.403], [1.602, 1.133, 2.403], [1.602, 2.266, 4.006], [0.0, 7.931, 4.006], [1.602, 6.798, 4.006], [0.0, 3.399, 4.006], [4.807, 2.266, 4.006], [3.205, 7.931, 4.006], [4.807, 6.798, 4.006], [3.205, 3.399, 4.006], [3.196, 4.512, 5.614], [1.593, 1.088, 5.572], [3.226, 0.009, 5.623], [1.638, 5.693, 5.584], [0.031, 4.588, 5.564], [4.808, 1.15, 5.645], [-0.036, -0.017, 5.635], [4.797, 5.642, 5.62], [1.661, 6.887, 7.117], [1.552, 2.262, 7.085], [0.034, 3.483, 7.135], [4.851, 2.356, 7.217], [3.157, 3.378, 7.234], [4.724, 6.702, 7.244], [3.275, 8.029, 7.298], [6.38, 7.878, 7.274], [1.456, 1.001, 8.597], [1.764, 5.92, 8.758], [4.19, 5.589, 8.977], [5.345, 2.025, 9.145], [1.41, 3.5, 9.432], [3.55, 0.45, 9.744], [6.033, 7.063, 9.761], [0.41, 0.742, 10.95], [4.754, 3.785, 10.87], [2.722, 6.668, 10.996], [2.717, 2.318, 11.684], [0.582, 5.269, 11.682], [4.846, 8.313, 11.824], [2.466, 8.94, 12.506], [0.352, 2.89, 12.535], [4.683, 5.893, 12.628], [2.602, 4.459, 13.416], [4.703, 1.467, 13.426], [0.476, 7.472, 13.414], [5.828, 4.45, 14.548], [1.532, 1.446, 14.536], [3.668, 7.5, 14.541], [3.565, 2.894, 15.417], [5.716, 8.936, 15.386], [1.448, 5.915, 15.379], [3.79, 5.311, 16.172], [5.934, 2.279, 16.177], [1.649, 8.33, 16.182], [1.537, 3.759, 17.01], [3.71, 0.695, 17.014], [5.828, 6.745, 16.977], [4.822, 3.749, 18.109], [0.528, 0.788, 18.165], [2.676, 6.764, 18.159]]}}], "notes_on_the_results": {"notes": ["in cells 1, 2 and 3 the two interfaces together are rich in the semiconductor's anions, as the search could choose among a face's endings and add atoms; a real contact with fewer to draw on could have another barrier", "the search could add or remove atoms at the chemical potentials given, as if from a reservoir, and the interface energy includes what that gained; had the two crystals been their only source, with pure elements left over, the same cells would give 2.09 J/m², or less if those elements reacted in turn"]}, "run_times": ["structure search with the learned potential PET-MAD, 3 runs (102 to 142 atoms): 604 to 1,054 s each on 16 vCPUs (AMD EPYC).", "r²SCAN relaxation in our DFT code, 3 runs (102 to 142 atoms): 89 to 315 s each on 16 vCPUs (AMD EPYC).", "r²SCAN single point in our DFT code (107 atoms): 416 s on 16 vCPUs (Intel Xeon).", "r²SCAN single point in our DFT code, 2 runs (102 to 142 atoms): 88 to 143 s each on 16 vCPUs (AMD EPYC)."]}